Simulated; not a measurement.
{"formula": "HgN3", "space_group": "P2_1/c", "property": "electric field gradients and quadrupole couplings", "method": {"name": "r²SCAN+rVV10", "program": "dft", "known_error": "These runs use's own PAW data, which differ from the ground state's."}, "notes": ["The gradients are for atoms at rest. Vzz is the tensor's principal value of largest size. A coupling is the size of eQVzz/h, for the isotope's tabulated quadrupole moment Q (Stone, IAEA, INDC(NDS)-0833, 2021). A site's number counts its element's sites in the structure's order.", "Spin–orbit coupling is left out, which can move the gradients at and beside Hg. In our tests it moved some heavy elements' by next to nothing, and Bi's in Bi₂Se₃ by over half.", "We haven't compared a gradient at Hg with measurement, so the known error doesn't cover it.", "The remaining notes are on the crystal's structure and ground state.", "r²SCAN makes azides too stable beside N₂. So an azide can seem stable though the real one would release energy by giving off N₂.", "In a crystal of molecules, the gap in r²SCAN+rVV10 was typically 35 to 45% narrower than by G₀W₀ in our tests."], "structure": {"cell": {"a": 3.476, "b": 12.488, "c": 6.207, "beta": 110.49}, "sites": [["Hg", "4e", 0.0927, 0.0383, 0.2027], ["N", "4e", 0.2385, 0.1008, 0.5498], ["N", "4e", 0.383, 0.189, 0.5931], ["N", "4e", 0.5267, 0.2278, 0.1451]], "relaxed_in": "r²SCAN+rVV10", "starting_structure": "a measured one from the Crystallography Open Database"}, "values": {"sites": {"Hg": {"Vzz_1e21_V_per_m2": -57.9, "asymmetry": 0.12, "Vzz_axis": "towards a neighbouring N", "isotope": "201Hg", "quadrupole_coupling_size_MHz": 541, "highest_NQR_line_MHz": 271}, "N1": {"Vzz_1e21_V_per_m2": 5.88, "asymmetry": 0.53, "isotope": "14N", "quadrupole_coupling_size_MHz": 2.91, "highest_NQR_line_MHz": 2.56}, "N2": {"Vzz_1e21_V_per_m2": -1.35, "asymmetry": 0.21, "isotope": "14N", "quadrupole_coupling_size_MHz": 0.665, "highest_NQR_line_MHz": 0.534}, "N3": {"Vzz_1e21_V_per_m2": -1.96, "asymmetry": 0.32, "isotope": "14N", "quadrupole_coupling_size_MHz": 0.968, "highest_NQR_line_MHz": 0.803}}}, "ground_state": {"method": "r²SCAN+rVV10", "program": "dft", "energy_above_hull_meV_per_atom": 567, "magnetic_order": "none"}, "notes_on_the_results": {"notes": ["Among the atoms of Hg, Vzz lies along 2 different directions."]}, "run_times": {"this_property": ["r²SCAN+rVV10 single point with electric field gradients (16 atoms, 160 k-points): 21 s on 4 vCPUs (Intel Xeon)."]}}